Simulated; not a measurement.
{"material": "amorphous As₅₁Sb₉S₄₀", "family": "chalcogenide glasses", "design": {"Ge": 0, "As": 51, "Sb": 9, "Si": 0, "Ga": 0, "chalcogens": {"S": 100}}, "nominal_atomic_percent": {"As": 51, "Sb": 9, "S": 40.0}, "method": "One small cell of this glass, which a learned potential quenched from the melt. r²SCAN-D3 in the DFT code relaxed the atoms without spin, in a cell whose volume the potential had set, and HSE06 was run on the result. A gap lies between a cell's highest filled and lowest empty levels at Γ. The gap without tail states leaves about four orbitals per hundred atoms out of each band. The formation energy is from the elements' crystals, with no correction. The quench is many orders of magnitude faster than any real melt's, and the glass has no hydrogen or pores, so a deposited film may be denser or lighter. This composition may crystallise or unmix when it is really melted. In tests r²SCAN-D3 lowered the potential's resting cells by 20 to 75 meV/atom, so the potential's structures are approximate. No glass with Sb and without Ge was compared with measurements. In such selenides this potential has given Sb four Se at 2.72 Å, where measured Ge–Ga–Sb–Se glasses have three at 2.58 Å, so this network may be its artefact.", "check_against_measurements": "None of these values has been checked against measurements.", "atoms_in_the_cell": {"As": 41, "S": 32, "Sb": 7}, "shows_crystalline_order": false, "formation_energy_ev_per_atom": -0.013, "r2scan_gap_ev": 0.992, "r2scan_gap_without_tail_states_ev": 1.744, "hse06_gap_ev": 1.395, "hse06_gap_without_tail_states_ev": 2.217, "relaxation": {"converged": true, "steps": 27, "energy_change_ev": -3.197, "largest_force_left_ev_per_angstrom": 0.026}, "structure_from_the_learned_potential": {"cubic_cell_side_angstrom": 13.063, "positions_angstrom": {"As": [[3.19, 2.843, 9.385], [8.432, 10.649, 12.189], [5.835, 9.233, 6.709], [8.412, 3.928, 3.003], [7.973, 11.836, 2.641], [10.311, 8.054, 2.076], [0.469, 5.74, 4.958], [3.464, 0.198, 2.597], [4.3, 10.607, 8.149], [8.851, 5.633, 8.924], [7.663, 10.813, 7.367], [12.271, 8.841, 11.802], [11.551, 6.1, 1.18], [2.094, 3.777, 4.997], [0.291, 9.627, 2.469], [4.443, 10.976, 3.221], [6.339, 11.447, 9.372], [5.301, 10.808, 0.873], [11.25, 6.595, 11.814], [6.269, 1.142, 8.803], [0.441, 2.062, 1.33], [11.882, 8.349, 3.978], [9.297, 1.291, 7.026], [0.771, 3.054, 7.132], [1.619, 8.218, 12.226], [5.364, 3.979, 10.055], [11.265, 5.252, 8.1], [11.889, 4.15, 5.993], [7.485, 9.787, 1.335], [11.475, 9.877, 0.854], [6.48, 13.024, 1.023], [12.046, 10.828, 4.184], [12.912, 7.063, 8.549], [5.35, 5.071, 4.393], [1.724, 12.748, 5.75], [5.07, 3.169, 2.593], [11.484, 0.638, 1.216], [10.767, 2.487, 12.726], [12.669, 3.771, 9.468], [11.31, 1.358, 3.594], [9.748, 4.38, 0.962]], "S": [[6.306, 7.567, 8.141], [9.665, 0.363, 9.075], [9.366, 9.696, 8.278], [0.846, 0.532, 11.646], [12.817, 3.51, 12.758], [5.638, 3.003, 12.023], [10.022, 12.482, 5.94], [2.082, 10.311, 13.013], [4.112, 1.214, 8.122], [12.576, 3.2, 3.122], [3.611, 9.123, 9.678], [0.532, 10.802, 5.86], [3.085, 3.926, 1.818], [4.438, 1.575, 4.095], [0.995, 5.532, 9.831], [9.158, 7.413, 11.856], [1.156, 7.06, 6.681], [4.328, 6.876, 3.521], [0.05, 0.96, 6.704], [7.959, 4.424, 7.231], [4.154, 12.742, 11.421], [7.859, 12.862, 12.301], [1.369, 0.112, 3.543], [9.575, 5.423, 4.212], [4.503, 5.975, 10.772], [7.041, 1.004, 6.715], [1.609, 7.049, 1.107], [6.385, 11.518, 4.241], [8.884, 4.026, 10.481], [3.921, 4.548, 6.099], [6.706, 9.822, 10.997], [9.093, 1.917, 3.781]], "Sb": [[7.68, 6.262, 5.643], [3.949, 6.179, 1.181], [3.926, 6.908, 8.567], [7.86, 5.327, 12.323], [10.971, 11.588, 8.05], [3.066, 1.802, 11.92], [2.028, 11.6, 10.892]]}}, "structure_relaxed_by_dft": {"cubic_cell_side_angstrom": 13.063, "positions_angstrom": {"As": [[3.507, 2.946, 9.42], [8.336, 10.753, 12.497], [6.393, 9.176, 6.713], [8.289, 4.491, 2.879], [7.722, 11.774, 2.925], [10.042, 8.219, 1.928], [0.075, 5.118, 4.868], [3.181, 0.175, 2.625], [4.667, 10.693, 7.774], [8.873, 5.5, 8.321], [8.105, 10.921, 7.298], [12.361, 9.037, 11.935], [11.454, 6.304, 1.311], [1.889, 3.375, 4.751], [0.001, 9.818, 2.706], [4.172, 10.962, 3.217], [6.58, 11.393, 9.314], [5.095, 10.966, 0.927], [11.606, 6.699, 11.953], [6.393, 0.872, 9.706], [0.204, 1.948, 0.875], [11.456, 8.452, 3.985], [9.698, 1.278, 8.393], [0.991, 2.685, 6.964], [1.708, 8.706, 12.393], [5.474, 4.248, 10.283], [11.113, 4.449, 7.938], [11.861, 3.265, 5.9], [7.216, 9.792, 1.471], [11.377, 10.055, 0.886], [6.325, 0.034, 1.332], [11.466, 10.928, 4.188], [12.652, 6.29, 8.501], [5.31, 4.888, 4.34], [1.717, 12.071, 5.625], [4.867, 3.207, 2.516], [11.117, 1.174, 12.91], [11.04, 3.47, 11.819], [12.283, 3.024, 9.626], [10.477, 1.318, 2.285], [9.778, 4.593, 0.889]], "S": [[6.656, 7.813, 8.511], [9.857, 12.742, 9.967], [9.756, 9.622, 8.017], [1.007, 0.713, 11.119], [0.5, 3.774, 12.723], [5.438, 3.537, 12.38], [10.693, 0.018, 6.766], [1.772, 10.865, 0.077], [4.485, 1.117, 8.532], [12.064, 2.863, 2.698], [3.389, 9.204, 8.804], [12.946, 10.637, 5.905], [2.838, 4.102, 1.965], [4.374, 1.531, 3.989], [0.7, 4.757, 9.78], [9.512, 7.325, 11.371], [0.694, 6.503, 6.583], [4.946, 6.727, 3.101], [1.293, 0.474, 7.3], [7.497, 4.405, 6.966], [4.413, 0.11, 11.815], [7.871, 12.956, 12.776], [1.183, 0.065, 3.735], [9.829, 5.385, 4.291], [4.183, 6.155, 10.546], [7.525, 1.177, 7.729], [1.726, 7.481, 1.235], [6.051, 11.481, 4.409], [8.863, 3.461, 10.829], [3.552, 4.552, 5.728], [6.589, 10.081, 11.086], [8.558, 2.27, 3.139]], "Sb": [[8.283, 6.45, 5.877], [3.815, 6.125, 0.952], [4.373, 6.96, 8.259], [8.056, 5.45, 12.082], [11.429, 11.454, 8.439], [3.002, 2.205, 12.014], [2.491, 11.9, 10.971]]}}, "run_times": ["a learned potential's quench at 0.5 K/ps in LAMMPS, 4 melts to a run, 4 runs (400 atoms): 4,849 to 6,489 s each on 4 vCPUs (AMD EPYC, Intel Xeon).", "a learned potential's quench of 6 small cells in LAMMPS (80 atoms): 263 s on 4 vCPUs (AMD EPYC).", "r²SCAN-D3 relaxation, 6 runs (80 atoms): 109 to 241 s each on 16 vCPUs (AMD EPYC, Intel Xeon).", "r²SCAN-D3 single point, 6 runs (80 atoms): 8 to 30 s each on 16 vCPUs (AMD EPYC, Intel Xeon).", "HSE06 single point, 6 runs (80 atoms): 31 to 99 s each on 16 vCPUs (Intel Xeon)."]}